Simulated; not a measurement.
{"formula": "C12H8S4", "space_group": "P-1", "property": "relaxed structure and formation energy", "method": {"name": "r²SCAN+rVV10", "program": "dft", "known_error": "On molecular and organic crystals with hydrogen in our tests, none with a Hubbard U, it put 14 formation energies 0.1 eV per atom below their measured enthalpies, and made volumes 5% too small, on average. Its competing phases and elements may have used any of our builds. Put on one zero, their energies agreed within 0.13 meV per atom in nine of ten, but about one magnetic run in fifty ended in another state."}, "notes": ["A learned potential took the relaxation's first steps, and DFT finished it. No distortion of lower symmetry was looked for, except any that an order of spins or orbitals brings, so the crystal may be unstable against one.", "The hull is built from a list of measured and predicted phases of these elements, in the same method. Most of those were relaxed by a learned potential and then loosely by DFT, which in a few left the potential's cell as it was.", "The formation energy leaves out zero-point energy, which matters with so much hydrogen.", "The cohesive energy is relative to free atoms, and not to free molecules.", "An organic compound can lie far above the hull and still keep, since its bonds change only over high barriers.", "A label such as C1 counts that element's sites, in the structure's order.", "The formation energy is relative to graphite, H₂ molecules and orthorhombic S₈.", "Our list of phases has no other structure of this formula, so none was compared.", "In a crystal of molecules, the gap in r²SCAN+rVV10 was typically 35 to 45% narrower than by G₀W₀ in our tests."], "values": {"formation_energy_eV_per_atom": 0.07, "energy_above_hull_meV_per_atom": 177, "cohesive_energy_eV_per_atom": 5.08, "band_gap_eV": 2.32, "gap_is_direct": false, "least_direct_gap_eV": 2.39, "density_g_per_cm3": 1.68, "volume_Å3_per_atom": 11.54, "magnetic_order": "none", "dimensions_of_bonding": 0, "is_polar": false, "nearest_neighbours_Å": {"C–H": 1.08, "C–C": 1.39, "C–S": 1.77}, "neighbours": {"C1, C2, C3 and C5": "1 H at 1.08 Å and 2 C at 1.39 to 1.40 Å (C–C–C 120 to 121°)", "C4 and C6": "2 C at 1.40 to 1.41 Å (119 to 120° apart) and 1 S at 1.77 Å", "H1, H2, H3 and H4": "1 C at 1.08 Å", "S1 and S2": "1 C at 1.77 Å and 1 S at 2.07 Å (C–S–S 104 to 105°)"}, "lowest_mixture_of_other_formulas": [{"formula": "CH4", "space_group": "I-43m", "share_of_atoms": 0.417, "formation_energy_eV_per_atom": -0.258, "structure_is_from": "the Materials Project"}, {"formula": "C", "share_of_atoms": 0.417}, {"formula": "S", "share_of_atoms": 0.167}], "energy_above_that_mixture_meV_per_atom": 177}, "measured": ["Measured at 140 K: a = 7.088 Å, b = 7.283 Å, c = 7.297 Å, α = 114.53°, β = 95.69° and γ = 116.75° (Yearley et al., Acta Crystallographica C, 2007; COD 2016192). The relaxed volume is 3.3% smaller. In the measured cell, the relaxed fractional coordinates put every atom but H within 0.10 Å of its measured place, and every H within 0.22 Å. A measured place of H is often rough, above all where it was found with X-rays, which hardly see H and put it too near the atom that it is bonded to.", "Measured: volume 11.93 Å³/atom (140 K, diffraction)."], "structure": {"cell": {"a": 6.984, "b": 7.218, "c": 7.171, "alpha": 113.6, "beta": 95.82, "gamma": 116.98}, "sites": [["C", "2i", 0.0437, 0.1347, 0.3277], ["C", "2i", 0.0969, 0.3129, 0.5354], ["C", "2i", 0.1967, 0.065, 0.282], ["C", "2i", 0.3021, 0.4222, 0.6993], ["C", "2i", 0.3997, 0.1696, 0.4447], ["C", "2i", 0.4541, 0.3468, 0.6548], ["H", "2i", 0.0211, 0.6315, 0.4257], ["H", "2i", 0.1183, 0.9521, 0.7972], ["H", "2i", 0.1569, 0.9258, 0.1209], ["H", "2i", 0.5183, 0.1135, 0.4101], ["S", "2i", 0.28, 0.5261, 0.1513], ["S", "2i", 0.3668, 0.6675, 0.9499]], "relaxed_in": "r²SCAN+rVV10", "before_relaxation": {"source": "a measured one from the Crystallography Open Database", "space_group": "P-1", "cell": {"a": 7.088, "b": 7.283, "c": 7.297, "alpha": 114.53, "beta": 95.69, "gamma": 116.75}, "sites": [["C", "2i", 0.046, 0.1471, 0.3405], ["C", "2i", 0.1014, 0.3253, 0.5493], ["C", "2i", 0.1936, 0.0745, 0.2903], ["C", "2i", 0.3043, 0.431, 0.7094], ["C", "2i", 0.3946, 0.1758, 0.4494], ["C", "2i", 0.4516, 0.3533, 0.66], ["H", "2i", 0.006, 0.628, 0.414], ["H", "2i", 0.095, 0.927, 0.765], ["H", "2i", 0.152, 0.952, 0.144], ["H", "2i", 0.5, 0.119, 0.413], ["S", "2i", 0.2846, 0.5217, 0.1505], ["S", "2i", 0.3713, 0.6741, 0.964]]}}, "notes_on_the_results": {"notes": ["The strongest bonds, judged by their lengths, form separate C₁₂H₈S₄ groups, and the shortest contact between those is H–H at 2.40 Å. Between atoms other than H it is C–S at 3.37 Å.", "No moments survive from a start with parallel spins.", "The band gap is indirect, from Γ to the zone-boundary point k = (0.5, 0, 0). The least direct gap lies at a point near k = (0.33, −0.02, 0.02). Here k is in the reciprocal axes of the conventional cell."]}, "run_times": {"relaxation_and_ground_state": ["The learned potential PET-MAD, first guess at the structure, which DFT may not use (24 atoms): 14 s on 4 vCPUs (Intel Xeon).", "r²SCAN+rVV10 single point (24 atoms, 36 k-points, spin-polarised): 8 s on 16 vCPUs (AMD EPYC).", "r²SCAN+rVV10 relaxation, 3 runs (24 atoms): from 7 s (48 k-points, 2 steps) to 20 s (36 k-points, 14 steps) on 16 vCPUs (AMD EPYC), summing to 36 s.", "r²SCAN+rVV10 single point with band energies, 2 runs (24 atoms, 48 k-points): 7 s (bands at 29 k-points) and 8 s (bands at 113 k-points) on 16 vCPUs (AMD EPYC).", "Together these used 17 vCPU-minutes."]}}